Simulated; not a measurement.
{"formula": "BaMo2O2(P2O7)2", "space_group": "P2_1/c", "property": "electric field gradients and quadrupole couplings", "method": {"name": "r²SCAN+U (U = 2.7 eV on Mo)", "program": "dft", "known_error": "In our tests on 74 crystals, none a known magnet or with a U, 83 quadrupole couplings lay typically 10% from the measured ones, but small ones can be far off, and in four salts with nearly degenerate d orbitals Fe's Mössbauer splittings were mostly 1.6 to 3 times too large."}, "notes": ["The gradients are for atoms at rest. Vzz is the tensor's principal value of largest size. A coupling is the size of eQVzz/h, for the isotope's tabulated quadrupole moment Q (Stone, IAEA, INDC(NDS)-0833, 2021). A site's number counts its element's sites in the structure's order.", "The gradients are those of the magnetic state, whose order, uneven filling of the orbitals or slight distortion can give a site a gradient or an asymmetry that the structure's symmetry forbids. Where it makes a site's atoms differ, the largest is given. An NQR line leaves out the hyperfine field of that order, which would split it.", "The remaining notes are on the crystal's structure and ground state.", "The gap in r²SCAN+U may be too narrow, but a U on Mo or W can also open a gap in a crystal that is really a metal.", "r²SCAN+U can choose the wrong magnetic order, or give one to a crystal that really has none.", "A U can give moments to a compound with one d electron that really has none, as it does the metal SrVO₃, and VO₂, whose ions really pair."], "caution": "Some of these results are doubtful; see the notes after them.", "values": {"sites": {"Ba": {"Vzz_1e21_V_per_m2": 11.8, "asymmetry": 0.84, "isotope": "137Ba", "quadrupole_coupling_size_MHz": 67.1, "highest_NQR_line_MHz": 37.3}, "Mo": {"Vzz_1e21_V_per_m2": 2.9, "asymmetry": 0.51, "isotope": "95Mo", "quadrupole_coupling_size_MHz": 1.54, "highest_NQR_line_MHz": 0.442}, "P1": {"Vzz_1e21_V_per_m2": 6.39, "asymmetry": 0.74}, "P2": {"Vzz_1e21_V_per_m2": 3.44, "asymmetry": 0.27}, "O1": {"Vzz_1e21_V_per_m2": 9.32, "asymmetry": 0.37, "Vzz_axis": "towards a neighbouring P", "isotope": "17O", "quadrupole_coupling_size_MHz": 5.77, "highest_NQR_line_MHz": 1.69}, "O2": {"Vzz_1e21_V_per_m2": 7.76, "asymmetry": 0.1, "Vzz_axis": "towards a neighbouring P", "isotope": "17O", "quadrupole_coupling_size_MHz": 4.8, "highest_NQR_line_MHz": 1.44}, "O3": {"Vzz_1e21_V_per_m2": 12.5, "asymmetry": 0.65, "Vzz_axis": "at 28° to its shortest bond (to P)", "isotope": "17O", "quadrupole_coupling_size_MHz": 7.72, "highest_NQR_line_MHz": 2.16}, "O4": {"Vzz_1e21_V_per_m2": 10.9, "asymmetry": 0.2, "Vzz_axis": "towards a neighbouring P", "isotope": "17O", "quadrupole_coupling_size_MHz": 6.76, "highest_NQR_line_MHz": 2.01}, "O5": {"Vzz_1e21_V_per_m2": 10.5, "asymmetry": 0.42, "Vzz_axis": "towards a neighbouring P", "isotope": "17O", "quadrupole_coupling_size_MHz": 6.53, "highest_NQR_line_MHz": 1.9}, "O6": {"Vzz_1e21_V_per_m2": -4.48, "asymmetry": 0.31, "Vzz_axis": "towards a neighbouring Mo", "isotope": "17O", "quadrupole_coupling_size_MHz": 2.77, "highest_NQR_line_MHz": 0.816}, "O7": {"Vzz_1e21_V_per_m2": 10.5, "asymmetry": 0.23, "Vzz_axis": "towards a neighbouring P", "isotope": "17O", "quadrupole_coupling_size_MHz": 6.52, "highest_NQR_line_MHz": 1.94}, "O8": {"Vzz_1e21_V_per_m2": 10.6, "asymmetry": 0.21, "Vzz_axis": "towards a neighbouring P", "isotope": "17O", "quadrupole_coupling_size_MHz": 6.57, "highest_NQR_line_MHz": 1.95}}}, "structure": {"cell": {"a": 8.039, "b": 7.931, "c": 12.33, "beta": 128.98}, "sites": [["Ba", "2a", 0, 0, 0], ["Mo", "4e", 0.3845, 0.2226, 0.8386], ["P", "4e", 0.0355, 0.6022, 0.2108], ["P", "4e", 0.3455, 0.091, 0.567], ["O", "4e", 0.0889, 0.1437, 0.2361], ["O", "4e", 0.1114, 0.7484, 0.178], ["O", "4e", 0.139, -0.001, 0.4356], ["O", "4e", 0.2052, 0.0279, 0.8113], ["O", "4e", 0.2782, 0.1939, 0.6391], ["O", "4e", 0.3806, 0.6235, 0.5803], ["O", "4e", 0.4245, 0.2118, 0.5124], ["O", "4e", 0.4954, 0.0445, 0.3366]], "relaxed_in": "r²SCAN+U (U = 2.7 eV on Mo)", "starting_structure": "a calculated one from the Materials Project"}, "ground_state": {"method": "r²SCAN+U", "program": "dft", "energy_above_hull_meV_per_atom": 0, "magnetic_order": "antiferromagnetic"}, "notes_on_the_results": {"notes": ["By Löwdin's projections, O3's p orbital along the axis of Vzz holds 1.48 electrons, and the two across it 1.79 each on average; O4's p orbital along the axis of Vzz holds 1.52 electrons, and the two across it 1.78 each on average; O8's p orbital along the axis of Vzz holds 1.53 electrons, and the two across it 1.78 each on average. These counts move charge from anions to cations, so they compare only between sites with like neighbours, and to about 0.03 electron. In our tests such counts followed large changes of a gradient, but not always those of about 10%.", "Where the asymmetry is near 1, Vzz's sign and axis say little.", "The remaining notes are on the crystal's structure and ground state.", "Another structure of this formula, a measured one (COD 1001448) in space group P2_1/c too but with its atoms arranged differently, lies 6 meV per atom above the crystal.", "The electrons with a U may settle in several states, and this is the lowest that a search found in this cell."]}, "run_times": {"this_property": ["r²SCAN+U single point with electric field gradients (46 atoms, 72 k-points, spin-polarised): 2.6 min on 16 vCPUs (AMD EPYC).", "r²SCAN+U single point (46 atoms, 72 k-points, spin-polarised): 3.2 min on 16 vCPUs (AMD EPYC).", "Together these used 93 vCPU-minutes."]}}